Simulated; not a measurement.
{"material": "amorphous AlN", "defect": "P in place of Al", "method": "These results are calculated by density functional theory, in the hybrid HSE06 unless a key names another functional. The film is modelled by 6 periodic cells, with no surface, which were chosen from 12 for a low energy and a wide gap. First the learned potential PET-MAD-S 1.6 quenched them from the melt at about 100 K/ps, with springs to keep hot anions from pairing. r²SCAN then aged each by keeping whichever of over 100 local disturbances lowered it, and r²SCAN+rVV10 relaxed it to zero stress. Plain r²SCAN then relaxed its atoms once more. Each site is a random Al atom of a cell. The film only relaxes about the defect, and isn't melted or annealed with it, so an impurity that was there during growth may be bonded otherwise. Our plane-wave PAW DFT code relaxed each charge at fixed volume and spin, first in r²SCAN (500 eV) from distorted starts and from the neighbouring charges' structures, and then in HSE06 (450 eV) from the best of those, at the k-point (¼, ¼, ¼), with Γ too for the band edges. Spin–orbit coupling and zero-point motion are left out. Charged cells have Kumagai and Oba's correction, and vertical levels that of Gake et al., both in our own code, with the film's dielectric constants from perturbation theory in r²SCAN, at Γ in one to three of its cells.", "known_error": "In our tests, mostly on vacancies, H and main-group guests in oxides and nitrides, a site's thermodynamic level in HSE06 moved by 0.05 eV in VASP at the same structures (root mean square), by 0.2 in a cell four times as large, and by 0.2 with 60% more starts, which moved a mean of six sites by 0.1. Most hardly moved, and a few by 1 eV or more. Those starts moved HSE06's vertical levels by 0.4 eV, and formation energies in both HSE06 and r²SCAN by 0.2, apart from two sites in Si₃N₄. Where we compared them, HSE06's gaps of such cells lay from about 1.5 eV under measured ones (SiO₂ and AlN) to about 1 over (Nb₂O₅), so whether a level near an edge is in a real film's gap isn't settled.", "check_against_measurements": "We found no measured level of an identified defect in an amorphous nitride. In HSE06, eleven vertical levels in amorphous oxides were 0.9 eV from measured absorption, photoemission and detrapping energies (root mean square), which misses our bar of 0.6, though an absorption also has the attraction that these leave out. The error in a change was 1.2 eV, against 2.1 for predicting none. HSE06's thermodynamic levels in two silicate glasses failed against redox potentials in melts: under 80% of pairs were in order, and changes were worse than predicting none. A melt compensates each charge and these cells don't, and the errors follow the defect's charge, by about 1 eV for each unit.", "definitions": "A level is the Fermi level at which two relaxed charges are equal in energy, whatever barrier lies between them. A vertical level keeps the atoms of its first charge, and has no attraction between electron and hole. Each method's edges are its own highest filled and lowest empty levels of the same cell with nothing added. They can be tail states, and they and the film's own traps can lie on the miscoordinated atoms that a fast quench leaves. U is the level at which a charge gains an electron less that at which it loses one. It is given only at sites where every carrier is on or beside the defect, and the spin on the P changes in both steps with no bond between anions made or broken, so its mean needn't be the difference of the mean levels. A carrier counts as spread if under about half of it lies in a sphere of 15 atoms' volume. So small a cell can't hold a shallow, hydrogen-like state. A state with no unpaired electron is spin-restricted. Each method has its own state of each charge, which is the lowest that it found, except that one with a spread carrier has to be 0.7 eV lower to count, and one with a carrier trapped elsewhere 0.5 eV. Charges that weren't tried can be lower, as the film itself can trap further carriers. A bond is any contact within 0.45 Å of the covalent radii's sum that no third atom bridges at over 80°. Formation energies have the Fermi level at the method's own valence edge, and exchange atoms with black P and fcc Al. They leave out what the glass itself gained, where undoing the defect shows a gain. If the P held all the change, its formal valence would be the charge plus 3. An atom's spin or share is that in its Voronoi cell.", "charges_tried": ["+2", "+1", "0", "−1"], "site": "1 of 6", "place_angstrom": [3.84, 8.6, 9.27], "bonds_of_the_Al_that_was_there_in_r2scan": "N at 1.90, N at 1.91, N at 1.93, N at 1.93 Å", "the_host_cells_atoms_by_number_of_bonds_in_r2scan": {"Al": {"3": 3, "4": 49, "5": 2}, "N": {"3": 2, "4": 51, "5": 1}}, "structure_before_relaxing_made_from_the_r2scan_host": {"lattice_angstrom": [[10.972, -0.127, -0.09], [-0.129, 10.337, -0.141], [-0.092, -0.14, 10.443]], "positions_angstrom": {"Al1": [5.47, 5.63, 4.34], "Al2": [7.01, 1.34, 4.86], "Al3": [6.74, 2.03, 1.72], "Al4": [10.19, 6.32, 4.29], "Al5": [10.75, 4.83, 9.37], "Al6": [0.8, 8.57, 9.4], "Al7": [9.38, 4.44, 1.67], "Al8": [1.65, 6.93, 5.14], "Al9": [2.84, 5.23, 2.66], "Al10": [7.05, 6.81, 0.55], "Al11": [7.99, 4.62, 7.83], "Al12": [0.64, 9.15, 3.95], "Al13": [5.4, 4.92, 1.94], "Al14": [9.89, 7.21, 7.39], "Al15": [7.62, 1.52, 7.86], "Al16": [5.3, 0.27, 7.46], "Al17": [8.82, 9.22, 3.79], "Al18": [3.38, 9.88, 4.87], "Al19": [5.1, 5.78, 8.97], "Al20": [0.51, 3.76, 3.93], "Al21": [2.85, 6.71, 0.05], "Al22": [0.71, 2.56, 0.64], "Al23": [5.67, 0.58, 10.02], "Al24": [2.01, 1.23, 3.03], "Al25": [10.78, 9.93, 0.9], "Al26": [3.81, 2.55, 0.87], "Al27": [4.61, 7.52, 6.63], "Al28": [10.83, 4.55, 6.49], "Al29": [7.0, 8.49, 8.48], "Al30": [8.34, 4.03, 4.35], "Al31": [1.98, 2.13, 6.27], "Al32": [9.34, 7.15, -0.18], "Al33": [4.79, 7.89, 2.25], "Al34": [5.08, 0.34, 2.57], "Al35": [6.36, 3.67, 9.68], "Al36": [7.57, 9.3, 1.2], "Al37": [2.52, 3.76, 8.76], "Al38": [2.58, 9.75, 1.14], "Al39": [0.64, 7.19, 1.79], "Al40": [4.37, 2.76, 3.86], "Al41": [7.81, 6.54, 2.83], "Al42": [3.14, 4.66, 5.68], "Al43": [10.6, 0.41, 8.47], "Al44": [9.1, 2.41, 10.29], "Al45": [0.74, 9.64, 6.51], "Al46": [8.67, 9.6, 6.28], "Al47": [2.26, 6.15, 7.94], "Al48": [7.73, 6.75, 5.73], "Al49": [2.4, 0.83, 9.16], "Al50": [5.85, 8.85, 4.79], "Al51": [9.99, 1.54, 5.62], "Al52": [9.47, 1.6, 2.7], "Al53": [5.18, 3.38, 6.76], "N54": [8.71, 6.1, 1.23], "N55": [3.77, 8.3, 0.71], "N56": [3.51, 0.99, 1.84], "N57": [4.13, 0.13, 9.01], "N58": [1.88, 8.89, 5.3], "N59": [8.19, 7.98, 7.05], "N60": [5.94, 7.04, 5.39], "N61": [6.19, 1.79, 6.59], "N62": [10.28, 0.98, 10.23], "N63": [6.8, 0.02, 8.61], "N64": [6.06, 4.54, 7.99], "N65": [1.33, 0.89, 7.56], "N66": [0.32, 3.02, 5.7], "N67": [9.24, 0.91, 7.22], "N68": [8.5, 4.9, 6.07], "N69": [7.76, 8.08, 10.09], "N70": [6.0, 5.39, 0.2], "N71": [1.4, 10.07, 10.19], "N72": [8.68, 7.36, 4.2], "N73": [1.93, 4.93, 4.28], "N74": [0.96, 4.72, 8.14], "N75": [0.52, 7.38, 3.55], "N76": [1.17, 9.91, 2.4], "N77": [2.24, 7.64, 8.94], "N78": [10.5, 3.85, 0.26], "N79": [7.4, 9.87, 4.85], "N80": [2.93, 1.44, 4.68], "N81": [0.0, 6.48, 6.11], "N82": [4.41, 6.22, 2.89], "N83": [2.27, 2.5, 10.09], "N84": [6.92, 4.95, 3.31], "N85": [10.84, 8.04, 0.34], "N86": [8.68, 2.14, 4.41], "N87": [3.38, 5.31, 9.24], "N88": [8.44, 2.71, 1.56], "N89": [4.63, 9.35, 6.15], "N90": [3.94, 3.73, 2.26], "N91": [9.92, 4.64, 3.47], "N92": [5.26, 7.59, 8.43], "N93": [9.4, 5.9, 8.72], "N94": [4.79, 4.11, 5.09], "N95": [5.9, 1.79, 3.42], "N96": [3.23, 3.27, 7.09], "N97": [8.01, 3.02, 8.94], "N98": [3.1, 6.41, 6.32], "N99": [10.26, 9.9, 5.0], "N100": [9.12, 10.03, 2.12], "N101": [0.51, 2.34, 2.6], "N102": [4.54, 9.26, 3.49], "N103": [6.39, 0.22, 1.23], "N104": [1.79, 5.93, 1.28], "N105": [6.67, 7.82, 2.07], "N106": [5.6, 2.51, 0.18], "N107": [10.71, 8.84, 7.85], "P108": [3.84, 8.6, 9.27]}}, "gap_in_hse06_ev": 3.72, "gap_in_r2scan_ev": 2.96, "levels": [{"charges": "+2/+1", "above_valence_edge_in_hse06_ev": 2.79, "below_conduction_edge_in_hse06_ev": 0.94, "above_valence_edge_in_r2scan_ev": 2.04}, {"charges": "+1/0", "above_valence_edge_in_hse06_ev": 1.15, "below_conduction_edge_in_hse06_ev": 2.58, "above_valence_edge_in_r2scan_ev": 0.61}, {"charges": "0/−1", "above_valence_edge_in_hse06_ev": 3.58, "below_conduction_edge_in_hse06_ev": 0.14, "above_valence_edge_in_r2scan_ev": 2.81}, {"charges": "+2/0", "above_valence_edge_in_hse06_ev": 1.97, "below_conduction_edge_in_hse06_ev": 1.76, "above_valence_edge_in_r2scan_ev": 1.33}], "vertical_levels": [{"from_charge": "+1", "to_charge": "+2", "above_valence_edge_in_hse06_ev": 0.05, "below_conduction_edge_in_hse06_ev": 3.67}, {"from_charge": "+1", "to_charge": "0", "above_valence_edge_in_hse06_ev": 2.85, "below_conduction_edge_in_hse06_ev": 0.87}, {"from_charge": "0", "to_charge": "+1", "above_valence_edge_in_hse06_ev": 0.0, "below_conduction_edge_in_hse06_ev": 3.73, "notes_on_hse06": ["Here it lies within the valence band."]}, {"from_charge": "−1", "to_charge": "0", "above_valence_edge_in_hse06_ev": 1.11, "below_conduction_edge_in_hse06_ev": 2.61}], "u_by_charge_in_hse06_ev": {"+1": -1.64, "0": 2.44}, "states_in_hse06": [{"charge": "+2", "unpaired_electrons": 0, "lowest_of_the_charges_tried_at_fermi_levels": "below 1.97 eV", "formation_energy_in_r2scan_ev": 0.72, "correction_included_in_hse06_ev": 0.84, "bonds_of_the_added_P": "N at 1.67, N at 1.68, N at 1.70, N at 1.71 Å", "unpaired_electrons_tried_in_either_method": [0], "starts": {"HSE06": 1, "r²SCAN": 10}, "largest_force_ev_per_angstrom": 0.032, "relaxed_positions_of_atoms_that_moved_over_0.15_angstrom": {"N55": [3.87, 8.33, 0.54], "N57": [4.1, -0.18, 9.12], "N77": [2.42, 7.77, 8.92], "N92": [5.1, 7.67, 8.53]}}, {"charge": "+1", "unpaired_electrons": 1, "carriers": "on or beside the defect", "formation_energy_in_r2scan_ev": 2.76, "correction_included_in_hse06_ev": 0.24, "bonds_of_the_added_P": "N at 1.74, N at 1.75, N at 1.90, N at 1.96 Å", "atoms_with_most_spin": [{"atom": "P108", "spin": 0.43}, {"atom": "N92", "spin": 0.19, "from_the_added_atom_angstrom": 2.0, "bonds": "Al at 1.95, Al at 1.96, P at 1.96, Al at 2.04 Å"}, {"atom": "N71", "spin": 0.16, "from_the_added_atom_angstrom": 1.9, "bonds": "Al at 1.81, Al at 1.85, Al at 1.85, P at 1.90 Å"}], "other_minima": [{"uncorrected_energy_over_this_in_hse06_ev": 0.1, "unpaired_electrons": 1}], "unpaired_electrons_tried_in_either_method": [1], "starts": {"HSE06": 2, "r²SCAN": 18}, "largest_force_ev_per_angstrom": 0.03, "relaxed_positions_of_atoms_that_moved_over_0.15_angstrom": {"Al5": [10.92, 5.02, 9.3], "Al6": [0.63, 8.42, 9.44], "Al21": [2.62, 6.53, 0.0], "Al25": [10.53, 9.94, 1.07], "Al47": [2.02, 6.0, 7.9], "Al49": [2.49, 0.79, 9.04], "N55": [3.79, 8.24, 0.51], "N57": [4.28, 0.03, 9.02], "N62": [10.48, 0.92, 10.25], "N71": [2.02, 9.54, 9.77], "N74": [0.9, 4.4, 8.0], "N77": [1.1, 6.73, 9.27], "N85": [10.69, 8.2, 0.46], "N92": [5.14, 7.69, 8.53], "N104": [1.8, 5.99, 1.47], "P108": [3.69, 8.75, 9.33]}}, {"charge": "0", "unpaired_electrons": 0, "carriers": "on or beside the defect", "lowest_of_the_charges_tried_at_fermi_levels": "above 1.97 eV and below 3.58 eV", "formation_energy_in_r2scan_ev": 3.37, "bonds_of_the_added_P": "N at 1.77, N at 1.78, N at 1.79 Å", "other_minima": [{"uncorrected_energy_over_this_in_hse06_ev": 0.74, "unpaired_electrons": 0}], "unpaired_electrons_tried_in_either_method": [0, 2], "starts": {"HSE06": 2, "r²SCAN": 31}, "largest_force_ev_per_angstrom": 0.029, "relaxed_positions_of_atoms_that_moved_over_0.15_angstrom": {"Al5": [10.92, 5.04, 9.31], "Al6": [0.62, 8.45, 9.47], "Al21": [2.62, 6.59, 0.0], "Al47": [2.02, 6.05, 7.91], "N55": [3.75, 8.27, 0.44], "N57": [4.21, -0.05, 9.08], "N71": [1.42, 9.92, 10.08], "N74": [0.91, 4.42, 8.01], "N77": [1.07, 6.75, 9.27], "N85": [10.66, 8.15, 0.5], "N104": [1.82, 6.02, 1.48]}}, {"charge": "−1", "unpaired_electrons": 1, "carriers": "on or beside the defect", "lowest_of_the_charges_tried_at_fermi_levels": "above 3.58 eV", "formation_energy_in_r2scan_ev": 6.18, "correction_included_in_hse06_ev": 0.11, "bonds_of_the_added_P": "N at 1.74, N at 1.76, Al at 2.62 Å", "atoms_with_most_spin": [{"atom": "P108", "spin": 0.59}, {"atom": "N92", "spin": 0.1, "from_the_added_atom_angstrom": 1.8, "bonds": "P at 1.76, Al at 1.90, Al at 1.98, Al at 2.05 Å"}], "unpaired_electrons_tried_in_either_method": [1], "starts": {"HSE06": 2, "r²SCAN": 26}, "largest_force_ev_per_angstrom": 0.024, "relaxed_positions_of_atoms_that_moved_over_0.15_angstrom": {"Al5": [10.92, 5.05, 9.32], "Al16": [5.33, 0.42, 7.38], "Al21": [2.63, 6.52, 0.02], "Al25": [10.6, 9.96, 1.01], "Al47": [2.04, 5.99, 7.91], "Al49": [2.53, 0.87, 9.01], "N55": [3.77, 8.06, 0.59], "N57": [4.28, 1.06, 8.69], "N71": [1.75, 9.83, 9.85], "N74": [0.88, 4.42, 8.02], "N77": [1.14, 6.77, 9.26], "N85": [10.7, 8.18, 0.45], "N104": [1.77, 5.96, 1.47], "N106": [5.65, 2.58, 0.33], "P108": [4.32, 8.59, 9.56]}}]}